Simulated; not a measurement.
{"material": "amorphous SiO₂/largely crystalline HfO₂ with an oxide layer of 50% Li and 50% Nb", "family": "dipole layers between amorphous silica and largely crystalline hafnia", "design": {"dopant": "Li", "codopant": "Nb", "share": 50}, "added_cations_1e14_per_cm2": {"Li": 3.63, "Nb": 3.63}, "method": "Learned potentials made this structure. NEP89 quenched the two films, and PET-MAD relaxed them, and then, with every mass set to 25 u, melted the middle of the stack at 5000 K, held it at 3200 K for 4.5 ps, cooled it to 1400 K in 9 ps and then to 100 K, and relaxed it. r²SCAN at 500 eV (PAW, Γ point, dipole correction) then relaxed it for up to 12 steps, towards 0.12 eV/Å. Atoms tagged 0 stayed where the potentials put them, and those tagged 2 moved as one body. The undoped stacks' and crystalline oxides' values were calculated beforehand in the DFT code, with the same PAW files. A threshold shift is the vacuum step of a blank, which is the same stack with a layer of HfO₂, less this stack's.", "check_against_measurements": "This method missed its check: for six elements, differences between mean shifts were 0.32 V off, where 0.25 was allowed and predicting no change gives 0.44. That supports a large change's direction, and not its size. The other quantities are unchecked. No measured shift was compared for Li. No measured shift was compared for Nb.", "limits": "There is no silicon channel, gate metal or fixed charge, and the layer was put at the interface by hand. The potentials have no explicit long-range electrostatics. PET-MAD's energies favour large dipoles more than r²SCAN's do, so it probably exaggerates differences between layers. The slab's free faces can set its gap. The melt's height is fixed by an assumed volume for each oxide, which the added thickness mostly repeats.", "note": "This is one small glass. Its step scatters from glass to glass by 0.6 to 1.2 V, depending on the layer, so only the mean of many is a prediction. A state's shares are as the DFT code divides it among the atoms, and another division would give other shares.", "zero_of_the_shifts": "The blank only adds HfO₂ to HfO₂, which should shift nothing, yet its vacuum step lies 0.26 ± 0.05 V from that of the stack with no layer, for an unknown cause. So the zero of these shifts is unsure by about that much, and those from the blank were mostly more negative than the measured ones.", "threshold_shift_of_all_cells_V": {"mean": -0.575, "standard_error": 0.079, "cells": 125, "mean_from_the_stack_with_no_layer": -0.315}, "r2SCAN": {"vacuum_step_hafnia_less_silica_eV": -0.73, "slab_gap_eV": 3.289, "highest_filled_state_shares": {"O": 0.93, "Si": 0.05, "Hf": 0.0, "Nb": 0.0, "Li": 0.02}, "lowest_empty_state_shares": {"O": 0.33, "Si": 0.01, "Hf": 0.06, "Nb": 0.6, "Li": 0.0}, "threshold_shift_V": -0.565, "largest_force_left_eV_per_angstrom": 0.118, "dopants": {"Li": {"effective_coordination_number": 2.97, "oxygen_bond_angstrom": 1.919, "share_of_its_oxygens_on_Si": 0.73, "share_of_its_oxygens_on_Hf": 0.27}, "Nb": {"effective_coordination_number": 4.49, "oxygen_bond_angstrom": 1.91, "share_of_its_oxygens_on_Si": 0.44, "share_of_its_oxygens_on_Hf": 0.5}}, "Si_O_Si_bridges": 43, "oxygens_on_one_Si": 10, "O_O_bonds": 0}, "structure_from_the_learned_potentials": {"cell_angstrom": [10.5, 10.5, 28.0], "elements": "O O Si O O O O Si O O O Si O O O Si O Si Si O O O O O O O Si O Si Si O O O Si O O Si O Si O Si O O O O Si O O Si O Si O O O O Si O O Si O O Si Si O O Si Si O Si Si O O O O Hf O O O O O O O O O Hf Hf O Hf Hf O O Hf O Hf O O O Hf O Hf Hf O O O O O O Hf Hf O O O Hf Hf O O Hf O Hf O O Hf O O O Hf O O O O Hf Hf O Hf O O O Hf O O O O Hf Hf O O Nb Nb O O Nb O Li Li O O O Li O O Nb Li O O", "tags": "10001001100001100100101100100110101011111001100111110011100001001111001122121112221222121112211211212121222122111212121122221221111222112111212111111111111111111111", "positions_angstrom": [[6.47, 9.05, 9.723], [10.329, 9.98, 5.27], [3.38, 1.358, 5.973], [6.757, 5.049, 8.167], [0.632, 9.632, 9.895], [6.169, 8.656, 5.47], [4.841, 9.188, 7.652], [3.659, 8.836, 11.794], [2.395, 0.062, 14.934], [3.032, 5.545, 5.045], [8.821, 7.913, 5.346], [7.364, 7.682, 6.014], [7.902, 3.769, 6.198], [8.241, 7.147, 10.172], [3.499, 1.917, 10.245], [0.332, 0.782, 6.089], [10.494, 8.426, 7.379], [4.338, 2.037, 8.904], [10.331, 9.633, 8.468], [9.469, 2.91, 8.194], [9.337, 3.683, 10.703], [4.723, 3.605, 8.794], [5.117, 5.838, 9.995], [5.499, 0.85, 9.056], [10.488, 4.592, 6.49], [1.016, 7.548, 5.08], [10.324, 3.458, 9.469], [3.54, 8.05, 5.708], [9.413, 3.357, 6.634], [4.98, 6.142, 11.577], [4.644, 7.349, 17.207], [0.295, 0.471, 7.692], [0.946, 2.366, 9.818], [10.304, 8.426, 5.748], [3.859, 7.24, 11.793], [1.853, 0.997, 5.653], [0.923, 9.995, 11.516], [8.641, 5.436, 12.429], [5.711, 9.913, 14.092], [7.59, 3.215, 12.888], [2.081, 2.212, 10.942], [9.912, 2.078, 5.766], [6.963, 6.157, 5.71], [6.744, 3.779, 10.489], [0.709, 4.748, 8.951], [3.625, 4.202, 5.811], [1.872, 6.428, 7.211], [2.079, 8.95, 12.017], [7.766, 8.289, 9.121], [4.011, 9.452, 10.295], [5.873, 4.551, 9.401], [1.741, 0.905, 11.765], [3.558, 1.579, 7.58], [3.666, 2.724, 5.122], [7.966, 1.44, 11.028], [5.111, 9.733, 9.161], [4.622, 9.445, 12.954], [4.324, 0.111, 5.506], [2.386, 6.914, 5.727], [5.187, 4.408, 6.179], [7.48, 7.823, 7.613], [8.005, 6.748, 11.769], [4.714, 9.126, 6.051], [2.556, 3.998, 7.035], [10.217, 10.057, 12.513], [3.229, 4.076, 12.981], [7.95, 2.994, 11.293], [2.197, 3.554, 11.844], [6.7, 4.818, 6.556], [1.29, 4.928, 7.447], [4.054, 1.909, 16.933], [8.762, 9.588, 8.945], [6.333, 5.92, 22.89], [1.083, 8.674, 21.13], [2.739, 3.38, 17.69], [1.074, 5.946, 20.939], [10.251, 6.079, 14.762], [2.921, 1.972, 19.146], [6.778, 3.78, 15.263], [4.587, 8.676, 21.118], [4.585, 0.7, 20.933], [6.333, 0.67, 22.886], [7.992, 5.097, 17.199], [2.83, 5.921, 22.884], [9.836, 9.794, 21.427], [8.081, 1.957, 22.523], [2.764, 4.734, 19.291], [8.082, 7.206, 22.52], [1.231, 0.65, 18.885], [6.156, 2.081, 18.632], [1.369, 5.043, 17.061], [4.583, 1.958, 22.517], [4.582, 3.424, 21.128], [4.55, 0.812, 18.761], [6.38, 4.782, 19.224], [9.833, 8.358, 22.955], [4.523, 9.896, 17.293], [7.862, 0.952, 18.804], [6.331, 8.361, 22.942], [4.635, 6.026, 18.76], [4.582, 7.21, 22.512], [8.029, 7.771, 17.119], [6.33, 3.111, 22.951], [8.43, 2.463, 17.555], [1.079, 3.421, 21.127], [9.83, 5.916, 22.89], [8.089, 8.67, 21.13], [9.623, 9.204, 17.2], [9.828, 4.54, 21.42], [9.829, 3.109, 22.948], [2.703, 7.221, 18.83], [0.754, 2.45, 18.122], [8.205, 6.287, 18.695], [2.829, 4.542, 21.42], [9.76, 10.405, 19.145], [2.836, 8.36, 22.941], [2.944, 8.593, 17.42], [9.836, 0.668, 22.899], [10.162, 2.432, 16.429], [9.593, 3.567, 14.863], [2.83, 3.11, 22.947], [2.836, 9.793, 21.416], [8.088, 0.695, 20.942], [4.584, 5.946, 20.935], [6.367, 7.289, 19.018], [1.081, 1.957, 22.519], [2.837, 0.669, 22.884], [1.171, 9.631, 17.511], [9.818, 4.969, 19.332], [6.269, 10.045, 19.276], [6.609, 3.727, 17.368], [6.333, 4.542, 21.422], [8.079, 3.417, 21.127], [1.08, 7.208, 22.519], [1.885, 2.714, 15.818], [2.021, 7.569, 15.873], [8.08, 5.945, 20.938], [0.983, 6.035, 18.876], [4.565, 4.464, 17.398], [2.912, 9.946, 19.29], [1.078, 0.699, 20.938], [9.553, 8.764, 15.206], [6.339, 9.793, 21.417], [6.243, 8.675, 17.522], [7.556, 6.41, 14.65], [2.485, 5.102, 13.988], [8.192, 4.583, 14.206], [7.967, 8.218, 14.448], [6.402, 6.703, 12.052], [5.214, 0.825, 14.675], [1.397, 5.921, 15.32], [3.828, 2.789, 13.747], [5.996, 2.562, 13.942], [0.354, 10.102, 14.373], [10.084, 0.582, 16.133], [7.799, 10.212, 17.284], [6.114, 8.777, 15.266], [7.504, 0.583, 9.576], [10.113, 7.447, 18.426], [8.562, 7.962, 12.672], [3.344, 1.515, 15.169], [8.502, 0.146, 12.295], [7.219, 9.931, 13.502], [4.533, 4.8, 12.352]]}, "structure_after_r2SCAN": {"cell_angstrom": [10.5, 10.5, 28.0], "elements": "O O Si O O O O Si O O O Si O O O Si O Si Si O O O O O O O Si O Si Si O O O Si O O Si O Si O Si O O O O Si O O Si O Si O O O O Si O O Si O O Si Si O O Si Si O Si Si O O O O Hf O O O O O O O O O Hf Hf O Hf Hf O O Hf O Hf O O O Hf O Hf Hf O O O O O O Hf Hf O O O Hf Hf O O Hf O Hf O O Hf O O O Hf O O O O Hf Hf O Hf O O O Hf O O O O Hf Hf O O Nb Nb O O Nb O Li Li O O O Li O O Nb Li O O", "tags": "10001001100001100100101100100110101011111001100111110011100001001111001122121112221222121112211211212121222122111212121122221221111222112111212111111111111111111111", "positions_angstrom": [[6.449, 9.096, 9.708], [10.329, 9.98, 5.27], [3.38, 1.358, 5.973], [6.757, 5.049, 8.167], [0.622, 9.669, 9.883], [6.169, 8.656, 5.47], [4.841, 9.188, 7.652], [3.545, 8.89, 11.681], [2.476, 0.132, 15.18], [3.032, 5.545, 5.045], [8.821, 7.913, 5.346], [7.364, 7.682, 6.014], [7.902, 3.769, 6.198], [8.21, 7.198, 10.13], [3.508, 1.9, 10.24], [0.332, 0.782, 6.089], [10.494, 8.426, 7.379], [4.338, 2.045, 8.899], [10.331, 9.633, 8.468], [9.469, 2.91, 8.194], [9.362, 3.712, 10.709], [4.723, 3.605, 8.794], [5.071, 5.858, 9.953], [5.51, 0.875, 9.024], [10.488, 4.592, 6.49], [1.016, 7.548, 5.08], [10.328, 3.47, 9.463], [3.54, 8.05, 5.708], [9.413, 3.357, 6.634], [4.898, 6.252, 11.511], [4.463, 7.866, 16.966], [0.295, 0.471, 7.692], [0.96, 2.373, 9.764], [10.304, 8.426, 5.748], [3.709, 7.293, 11.642], [1.853, 0.997, 5.653], [0.864, 10.099, 11.487], [8.374, 5.484, 12.297], [5.64, 10.042, 13.856], [7.599, 3.195, 12.853], [2.087, 2.262, 10.901], [9.912, 2.078, 5.766], [6.963, 6.157, 5.71], [6.731, 3.84, 10.497], [0.705, 4.762, 8.946], [3.625, 4.202, 5.811], [1.872, 6.428, 7.211], [1.986, 9.029, 11.99], [7.743, 8.341, 9.1], [3.922, 9.501, 10.193], [5.857, 4.574, 9.398], [1.717, 0.991, 11.771], [3.558, 1.579, 7.58], [3.666, 2.724, 5.122], [7.947, 1.504, 10.886], [5.096, 9.768, 9.139], [4.517, 9.522, 12.803], [4.324, 0.111, 5.506], [2.386, 6.914, 5.727], [5.187, 4.408, 6.179], [7.48, 7.823, 7.613], [7.883, 6.886, 11.723], [4.714, 9.126, 6.051], [2.556, 3.998, 7.035], [10.127, 10.229, 12.428], [3.137, 4.22, 12.914], [7.949, 3.037, 11.259], [2.209, 3.662, 11.703], [6.7, 4.818, 6.556], [1.29, 4.928, 7.447], [4.25, 2.504, 16.72], [8.75, 9.625, 8.905], [6.151, 6.373, 22.614], [0.901, 9.127, 20.854], [2.635, 3.825, 17.418], [0.892, 6.399, 20.662], [10.099, 6.647, 14.518], [2.773, 2.384, 18.787], [6.523, 3.931, 15.072], [4.404, 9.129, 20.842], [4.403, 1.154, 20.657], [6.151, 1.123, 22.61], [7.728, 5.412, 16.92], [2.648, 6.374, 22.608], [9.653, 10.247, 21.151], [7.899, 2.41, 22.247], [2.578, 5.174, 19.021], [7.9, 7.659, 22.244], [1.056, 1.058, 18.602], [6.042, 2.514, 18.564], [1.16, 5.384, 16.761], [4.401, 2.412, 22.24], [4.399, 3.878, 20.851], [4.43, 1.244, 18.53], [6.166, 5.215, 18.967], [9.65, 8.812, 22.679], [4.415, 10.434, 16.958], [7.72, 1.346, 18.559], [6.148, 8.814, 22.666], [4.408, 6.532, 18.488], [4.4, 7.664, 22.235], [7.847, 8.113, 16.733], [6.148, 3.564, 22.675], [8.233, 2.84, 17.314], [0.896, 3.875, 20.851], [9.648, 6.37, 22.614], [7.906, 9.124, 20.854], [9.454, 9.569, 17.0], [9.646, 4.994, 21.144], [9.647, 3.562, 22.672], [2.47, 7.652, 18.418], [0.552, 2.912, 17.996], [8.004, 6.618, 18.399], [2.647, 4.995, 21.144], [9.585, 10.812, 18.92], [2.654, 8.814, 22.665], [2.777, 9.104, 16.971], [9.654, 1.122, 22.623], [10.009, 2.854, 16.321], [9.53, 4.053, 14.774], [2.648, 3.563, 22.671], [2.654, 10.246, 21.14], [7.906, 1.148, 20.666], [4.402, 6.399, 20.658], [6.217, 7.709, 18.729], [0.899, 2.41, 22.243], [2.655, 1.122, 22.608], [0.957, 9.899, 17.371], [9.626, 5.369, 19.052], [6.102, 10.455, 19.012], [6.316, 4.065, 17.18], [6.15, 4.995, 21.145], [7.897, 3.871, 20.851], [0.897, 7.661, 22.243], [1.881, 2.809, 15.743], [1.957, 7.888, 15.522], [7.898, 6.398, 20.662], [0.809, 6.453, 18.588], [4.36, 5.007, 17.123], [2.777, 10.4, 18.995], [0.896, 1.152, 20.662], [9.44, 9.184, 15.024], [6.157, 10.247, 21.14], [6.098, 9.096, 17.26], [7.361, 6.556, 14.475], [2.284, 5.258, 13.802], [7.953, 4.747, 14.107], [7.902, 8.366, 14.382], [6.267, 6.963, 11.943], [5.17, 0.988, 14.386], [1.218, 6.288, 15.026], [3.684, 2.929, 13.711], [5.905, 2.685, 13.732], [0.173, 10.454, 14.265], [10.013, 0.996, 16.056], [7.643, 10.586, 17.043], [6.002, 8.984, 15.077], [7.511, 0.678, 9.419], [9.862, 7.81, 18.176], [8.541, 8.048, 12.608], [3.421, 1.663, 15.186], [8.418, 0.208, 12.121], [7.139, 9.982, 13.268], [4.496, 4.939, 12.366]]}, "run_times": ["melt and quench of 2 cells with the learned potential PET-MAD, 64 runs (164 atoms): 2,127 to 5,883 s each on 4 vCPUs (AMD EPYC, Intel Xeon).", "r²SCAN relaxation, 125 runs (164 atoms): 100 to 627 s each on 16 vCPUs (AMD EPYC, Intel Xeon).", "HSE06 single point, 4 runs (164 atoms): 667 to 823 s each on 16 vCPUs (AMD EPYC, Intel Xeon)."]}